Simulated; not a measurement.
{"formula": "NaZnCrF6", "space_group": "P-31c", "property": "electric field gradients and quadrupole couplings", "method": {"name": "r²SCAN+U (U = 1 eV on Cr)", "program": "dft", "known_error": "In our tests on 74 crystals, none a known magnet or with a U, 83 quadrupole couplings lay typically 10% from the measured ones, but small ones can be far off, and in four salts with nearly degenerate d orbitals Fe's Mössbauer splittings were mostly 1.6 to 3 times too large."}, "notes": ["The gradients are for atoms at rest. Vzz is the tensor's principal value of largest size. A coupling is the size of eQVzz/h, for the isotope's tabulated quadrupole moment Q (Stone, IAEA, INDC(NDS)-0833, 2021).", "The gradients are those of the magnetic state, whose order, uneven filling of the orbitals or slight distortion can give a site a gradient or an asymmetry that the structure's symmetry forbids. Where it makes a site's atoms differ, the largest is given. An NQR line leaves out the hyperfine field of that order, which would split it.", "The remaining notes are on the crystal's structure and ground state.", "In our tests on five chlorides and bromides, the gap in r²SCAN with a U was up to 1.5 eV too narrow. We have tested no fluoride, whose gap may be several eV too narrow.", "r²SCAN+U can choose the wrong magnetic order, or give one to a crystal that really has none."], "caution": "Some of these results are doubtful; see the notes after them.", "values": {"sites": {"Na": {"Vzz_1e21_V_per_m2": -0.063, "asymmetry": 0.0, "Vzz_axis": "along c", "isotope": "23Na", "quadrupole_coupling_size_MHz": 0.158, "highest_NQR_line_MHz": 0.079}, "Zn": {"Vzz_1e21_V_per_m2": 2.24, "asymmetry": 0.0, "isotope": "67Zn", "quadrupole_coupling_size_MHz": 6.6, "highest_NQR_line_MHz": 1.98}, "Cr": {"Vzz_1e21_V_per_m2": 0.66, "asymmetry": 0.0, "isotope": "53Cr", "quadrupole_coupling_size_MHz": 2.39, "highest_NQR_line_MHz": 1.19}, "F": {"Vzz_1e21_V_per_m2": -7.31, "asymmetry": 0.81}}}, "structure": {"cell": {"a": 5.219, "c": 9.598}, "sites": [["Na", "2b", 0, 0, 0], ["Zn", "2c", "1/3", "2/3", 0.25], ["Cr", "2d", "2/3", "1/3", 0.25], ["F", "12i", 0.017, 0.3687, 0.6407]], "relaxed_in": "r²SCAN+U (U = 1 eV on Cr)", "starting_structure": "a calculated one from the Alexandria database"}, "ground_state": {"method": "r²SCAN+U", "program": "dft", "energy_above_hull_meV_per_atom": 3, "magnetic_order": "ferromagnetic", "kind_of_order_is_decided_in_this_method": false}, "notes_on_the_results": {"notes": ["Where the asymmetry is near 1, Vzz's sign and axis say little.", "The remaining notes are on the crystal's structure and ground state.", "The magnetic order is undecided, since the lowest states are too close to rank with confidence."]}, "run_times": {"this_property": ["r²SCAN+U single point with electric field gradients (18 atoms, 192 k-points, spin-polarised): 10 s on 16 vCPUs (AMD EPYC)."]}}